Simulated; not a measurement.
{"formula": "CaNiF5", "space_group": "P2_1/c", "property": "effective masses", "method": {"name": "r²SCAN+U without spin–orbit coupling or phonons, as the bare bands' conductivity masses, averaged over each edge's carriers at 300 K", "program": "The DFT code and BoltzTraP2 26.3.1"}, "notes": ["A carrier's mass is the harmonic mean over directions.", "The distance to the next band is the least at one k-point, among the states within 0.1 eV of the edge.", "The moments are held in their order, which a real crystal may have lost at 300 K. Another order, even of nearly the same energy, can halve or double a heavy mass.", "Values are capped at 50 mₑ. A heavier mass is only rough, and the interpolation's noise can make it far too light.", "These masses can depend strongly on the U, and with the same U two codes differed by a quarter in one of our tests. Real carriers in such a crystal may hop as small polarons, which are left out.", "Coordinates of k are in the reciprocal axes of the conventional cell.", "The remaining notes are on the crystal's structure and ground state.", "In our tests on five chlorides and bromides, the gap in r²SCAN with a U was up to 1.5 eV too narrow. We have tested no fluoride, whose gap may be several eV too narrow.", "r²SCAN+U can choose the wrong magnetic order, or give one to a crystal that really has none."], "caution": "Some of these results are doubtful; see the notes after them.", "structure": {"cell": {"a": 5.273, "b": 9.802, "c": 7.739, "beta": 111.11}, "sites": [["Ca", "4e", 0.0325, 0.0216, 0.2574], ["Ni", "4e", 0.3723, 0.2461, 0.5955], ["F", "4e", 0.0858, 0.1272, 0.5495], ["F", "4e", 0.1373, 0.1126, 0.0049], ["F", "4e", 0.3457, 0.6417, 0.3655], ["F", "4e", 0.3405, 0.2003, 0.337], ["F", "4e", 0.4054, 0.6056, 0.8116]], "relaxed_in": "r²SCAN+U (U = 2.4 eV on Ni)", "starting_structure": "a calculated one from the Materials Project"}, "values": {"electron_mass_mₑ": 12, "electron_masses_by_direction_mₑ": {"along b": 4.8, "along a": 26, "normal to the ab plane": "over 50"}, "electron_density_of_states_mass_mₑ": 12, "effective_density_of_conduction_states_at_300_K_per_cm3": 9.9e+20, "conduction_bottom_at": "zone-boundary point k = (0.5, 0, 0)", "distance_to_the_next_conduction_band_of_its_spin_eV": 0.04, "hole_mass_mₑ": 3.6, "hole_masses_by_direction_mₑ": {"along c": 1.2, "along b": 49, "normal to the bc plane": "over 50"}, "hole_density_of_states_mass_mₑ": 9.6, "effective_density_of_valence_states_at_300_K_per_cm3": 7.5e+20, "valence_top_at": "zone-boundary point k = (0.5, 0, −0.5)", "distance_to_the_next_valence_band_of_its_spin_eV": 0.0}, "ground_state": {"method": "r²SCAN+U", "program": "dft", "energy_above_hull_meV_per_atom": 0, "magnetic_order": "antiferromagnetic"}, "notes_on_the_results": {"notes": ["The conduction band comes within 0.02 eV of its bottom at the zone-boundary point k = (0.5, 0, −0.5) too.", "Electrons, whose edge lies at the zone-boundary point k = (0.5, 0, 0): 4.81 mₑ along b, 26.5 along a and 1700 normal to the ab plane, with a harmonic mean of 12.2. Their band comes within 0.02 eV of that edge at the zone-boundary point k = (0.5, 0, −0.5), where the gap counts as direct. Their density-of-states mass, with all bands and valleys, is 11.6 mₑ. At the edge's own wavevector, the next band of its spin lies 0.22 eV higher. Among the states within 0.1 eV of the edge, that vertical distance falls to about 0.04 eV.", "Holes, whose edge lies at the zone-boundary point k = (0.5, 0, −0.5): 1.23 mₑ along c, 48.6 along b and 95 normal to the bc plane, with a harmonic mean of 3.55. Their density-of-states mass, with all bands and valleys, is 9.61 mₑ. At the edge's own wavevector, the next band of its spin lies 0.04 eV lower. Among the states within 0.1 eV of the edge, that vertical distance falls to zero.", "The gap of these bands, 1.66 eV, is well under HSE06's, 3.51, but HSE06 can overstate the gaps of such compounds, so either may be the nearer."], "on_the_method": {"known_error": "We have no test on magnets or on bands as narrow as its electrons' and holes', whose masses depend strongly on the functional and the U, and whose real carriers often hop as small polarons."}}, "run_times": {"this_property": ["r²SCAN+U single point with band energies, 6 runs (28 atoms, 108 k-points, spin-polarised): from 79 s (bands at 74 k-points) to 5.1 min (bands at 273 k-points) on 16 vCPUs, summing to 15 min.", "BoltzTraP2, band interpolation and Boltzmann transport (28 atoms, 8 bands, 609 irreducible k-points): 7 s on 4 vCPUs (AMD EPYC).", "Together these used 4.0 vCPU-hours."]}}